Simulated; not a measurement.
{"formula": "CaHfSi2O7", "space_group": "C2", "property": "band gap under pressure", "method": {"name": "r²SCAN, from cells of slightly less and more volume with the shape and atoms relaxed, at 0 K", "program": "dft", "known_error": "In our tests of r²SCAN on nine mostly stiff crystals without moments, the gap's dE/d ln V was on average 1.0 eV from the measured one and its dE/dP 7 meV per GPa, though a soft crystal's error per GPa can be many times that."}, "notes": ["The slopes leave out spin–orbit coupling, which can change them.", "The remaining notes are on the crystal's structure and ground state.", "The gap in r²SCAN is typically 20 to 30% too narrow, by our tests."], "structure": {"cell": {"a": 6.847, "b": 8.626, "c": 4.679, "beta": 101.55}, "sites": [["Ca", "2a", 0, 0, 0], ["Hf", "2a", 0, 0.6081, 0], ["Si", "4c", 0.2127, 0.2841, 0.4188], ["O", "2b", 0, 0.2288, 0.5], ["O", "4c", 0.1249, 0.7915, 0.2793], ["O", "4c", 0.1874, 0.4464, 0.2377], ["O", "4c", 0.2336, 0.6452, 0.7883]], "relaxed_in": "r²SCAN", "starting_structure": "a calculated one from the Open Quantum Materials Database"}, "values": {"gap_slope_with_pressure_meV_per_GPa": 29.2, "gap_slope_with_log_volume_eV": -4.35, "least_direct_gap_slope_with_log_volume_eV": -4.35, "hydrostatic_bulk_modulus_GPa": 149}, "ground_state": {"method": "r²SCAN", "program": "dft", "energy_above_hull_meV_per_atom": 1, "band_gap_eV": 5.8, "band_gap_with_spin_orbit_eV": 5.8, "magnetic_order": "none"}, "notes_on_the_results": {"notes": ["With 2% less and more volume (steps of 0.02 in ln V), and the shape and atoms relaxed, the pressure changes by +3.04 and −2.92 GPa, which is a bulk modulus of 149 GPa. Each 1% of volume changes a by 0.26%, b by 0.45% and c by 0.33%, and the angles too.", "The r²SCAN gap changes by +85 meV when squeezed and by −89 meV when stretched, so dE/d ln V is −4.35 eV and dE/dP is 29.2 meV per GPa.", "The gap stays direct, so the least direct gap has nearly the same slope."]}, "run_times": {"this_property": ["r²SCAN relaxation in a fixed cell, 7 runs (11 atoms, 288 k-points): from 13 s (1 step) to 35 s (6 steps) on 16 vCPUs (AMD EPYC), summing to 2.6 min.", "r²SCAN single point with band energies, 3 runs (11 atoms, 75 k-points): from 20 s (bands at 72 k-points) to 21 s (bands at 74 k-points) on 4 vCPUs (AMD EPYC), summing to 61 s.", "Together these used 46 vCPU-minutes."]}}